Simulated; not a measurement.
{"material": "amorphous SiO₂/largely crystalline HfO₂ with an oxide layer of 75% Ba and 25% Nb", "family": "dipole layers between amorphous silica and largely crystalline hafnia", "design": {"dopant": "Nb", "codopant": "Ba", "share": 75}, "added_cations_1e14_per_cm2": {"Ba": 5.44, "Nb": 1.81}, "method": "Learned potentials made this structure. NEP89 quenched the two films, and PET-MAD relaxed them, and then, with every mass set to 25 u, melted the middle of the stack at 5000 K, held it at 3200 K for 4.5 ps, cooled it to 1400 K in 9 ps and then to 100 K, and relaxed it. r²SCAN at 500 eV (PAW, Γ point, dipole correction) then relaxed it for up to 12 steps, towards 0.12 eV/Å. Atoms tagged 0 stayed where the potentials put them, and those tagged 2 moved as one body. The undoped stacks' and crystalline oxides' values were calculated beforehand in the DFT code, with the same PAW files. A threshold shift is the vacuum step of a blank, which is the same stack with a layer of HfO₂, less this stack's.", "check_against_measurements": "This method missed its check: for six elements, differences between mean shifts were 0.32 V off, where 0.25 was allowed and predicting no change gives 0.44. That supports a large change's direction, and not its size. The other quantities are unchecked. No measured shift was compared for Ba. No measured shift was compared for Nb.", "limits": "There is no silicon channel, gate metal or fixed charge, and the layer was put at the interface by hand. The potentials have no explicit long-range electrostatics. PET-MAD's energies favour large dipoles more than r²SCAN's do, so it probably exaggerates differences between layers. The slab's free faces can set its gap. The melt's height is fixed by an assumed volume for each oxide, which the added thickness mostly repeats.", "note": "This is one small glass. Its step scatters from glass to glass by 0.6 to 1.2 V, depending on the layer, so only the mean of many is a prediction. A state's shares are as the DFT code divides it among the atoms, and another division would give other shares.", "zero_of_the_shifts": "The blank only adds HfO₂ to HfO₂, which should shift nothing, yet its vacuum step lies 0.26 ± 0.05 V from that of the stack with no layer, for an unknown cause. So the zero of these shifts is unsure by about that much, and those from the blank were mostly more negative than the measured ones.", "threshold_shift_of_all_cells_V": {"mean": -1.18, "standard_error": 0.075, "cells": 127, "mean_from_the_stack_with_no_layer": -0.92}, "r2SCAN": {"vacuum_step_hafnia_less_silica_eV": -1.53, "slab_gap_eV": 3.647, "highest_filled_state_shares": {"O": 0.93, "Si": 0.05, "Hf": 0.0, "Ba": 0.02, "Nb": 0.0}, "lowest_empty_state_shares": {"O": 0.49, "Si": 0.0, "Hf": 0.48, "Ba": 0.0, "Nb": 0.03}, "threshold_shift_V": -0.145, "largest_force_left_eV_per_angstrom": 0.042, "dopants": {"Ba": {"effective_coordination_number": 6.11, "oxygen_bond_angstrom": 2.731, "share_of_its_oxygens_on_Si": 0.43, "share_of_its_oxygens_on_Hf": 0.63}, "Nb": {"effective_coordination_number": 4.27, "oxygen_bond_angstrom": 1.916, "share_of_its_oxygens_on_Si": 0.11, "share_of_its_oxygens_on_Hf": 0.67}}, "Si_O_Si_bridges": 43, "oxygens_on_one_Si": 10, "O_O_bonds": 0}, "structure_from_the_learned_potentials": {"cell_angstrom": [10.5, 10.5, 30.0], "elements": "O O O Si O O O Si Si Si O O O O Si O O O O O O O O O O Si Si O O O Si Si O Si O O Si O O O Si Si Si O Si O O Si O O O O O O O O Si O Si O O Si Si O Si O Si Si O Si O O O Hf O O Hf O O Hf O O O Hf O O Hf Hf Hf O O Hf Hf O O O Hf Hf O O O O O O O Hf O Hf Hf Hf O O O O O O O Hf O O Hf O O Hf O Hf O O O Hf Hf O Hf O O O O O O O O Hf Hf O O O O Ba Ba Ba O Nb O Nb O Ba Ba O O Ba O O O", "tags": "1001110110101101100000101001101011100010000010100111001000101100001101112212211111121222211122112122221221111212122211112211211111112121122221211111111111111111111", "positions_angstrom": [[5.593, 6.074, 14.29], [8.244, 7.063, 5.332], [1.873, 1.411, 7.151], [2.977, 1.331, 13.069], [0.954, 4.894, 12.129], [2.452, 6.467, 10.337], [1.326, 9.439, 7.42], [6.662, 6.569, 10.717], [9.879, 2.636, 9.794], [7.905, 9.722, 8.627], [5.473, 3.601, 13.242], [9.821, 8.393, 6.61], [7.442, 7.727, 11.438], [2.339, 2.756, 12.721], [4.308, 3.884, 6.54], [2.217, 0.184, 12.22], [5.247, 3.235, 10.625], [9.495, 9.501, 8.957], [7.973, 9.884, 5.417], [5.726, 4.216, 5.817], [7.394, 2.097, 5.684], [3.8, 10.243, 7.645], [8.488, 10.269, 12.448], [7.485, 3.846, 7.734], [7.414, 5.957, 9.419], [7.238, 3.66, 6.121], [0.405, 1.994, 6.9], [8.902, 1.569, 10.443], [6.587, 5.371, 11.847], [1.698, 5.361, 7.887], [1.085, 9.132, 17.362], [2.68, 9.256, 8.268], [2.812, 3.942, 10.355], [2.169, 9.256, 11.437], [6.865, 1.641, 11.901], [7.784, 0.582, 7.746], [1.443, 4.853, 6.356], [3.001, 4.612, 5.846], [4.508, 1.31, 12.554], [8.394, 4.509, 5.342], [8.338, 4.94, 8.591], [3.43, 1.327, 7.541], [1.965, 6.646, 8.826], [0.536, 7.417, 8.883], [5.415, 5.228, 12.955], [4.382, 4.26, 8.144], [9.268, 4.16, 9.677], [0.031, 8.687, 8.013], [7.431, 8.528, 7.589], [2.36, 9.574, 9.842], [1.279, 7.799, 18.249], [3.483, 8.317, 11.891], [0.649, 3.451, 6.264], [0.347, 5.81, 5.553], [7.209, 10.122, 10.043], [4.195, 2.248, 6.453], [9.213, 5.822, 5.868], [9.158, 5.789, 7.495], [5.522, 2.468, 12.033], [9.852, 1.128, 6.02], [3.968, 5.737, 12.36], [1.673, 3.655, 11.516], [8.248, 0.815, 6.193], [3.086, 7.684, 8.208], [8.273, 8.459, 6.173], [10.147, 2.132, 8.296], [3.757, 6.857, 11.199], [4.062, 3.397, 9.521], [3.798, 1.894, 9.013], [7.904, 0.582, 11.218], [0.841, 8.597, 11.985], [5.108, 6.909, 10.314], [9.117, 1.017, 22.392], [5.193, 9.854, 23.093], [9.581, 1.795, 16.076], [3.919, 2.711, 24.291], [5.392, 6.174, 22.78], [9.138, 7.733, 18.531], [9.481, 7.725, 21.963], [2.404, 4.482, 20.512], [6.625, 4.608, 18.85], [7.093, 7.22, 16.563], [7.123, 10.161, 18.623], [2.813, 7.736, 24.037], [6.829, 2.041, 17.243], [1.025, 4.387, 22.598], [5.286, 2.641, 22.75], [7.747, 0.974, 23.928], [0.355, 6.383, 22.58], [6.519, 2.244, 20.095], [4.612, 0.077, 18.211], [2.707, 3.617, 17.361], [2.573, 4.39, 23.9], [3.374, 9.691, 24.486], [8.821, 3.685, 21.958], [7.053, 6.847, 21.769], [10.454, 2.585, 22.857], [0.608, 1.307, 19.386], [5.992, 8.122, 23.582], [6.841, 5.962, 24.278], [3.779, 4.294, 22.255], [6.307, 4.36, 22.373], [8.986, 5.694, 20.087], [8.707, 9.495, 23.891], [1.118, 8.332, 23.128], [0.023, 6.161, 18.699], [6.384, 7.558, 19.134], [8.332, 0.724, 17.268], [5.211, 1.969, 18.468], [7.968, 7.596, 23.452], [8.539, 9.514, 20.894], [9.115, 2.644, 24.41], [7.584, 9.696, 16.192], [1.442, 2.72, 24.462], [1.543, 6.145, 24.341], [1.097, 0.728, 22.922], [0.665, 10.169, 20.549], [8.088, 7.621, 20.199], [1.71, 4.911, 18.626], [4.338, 7.65, 17.682], [10.204, 9.824, 22.329], [3.846, 7.764, 22.379], [4.816, 9.498, 15.765], [3.366, 0.159, 16.393], [6.13, 0.031, 24.668], [5.101, 6.01, 18.653], [5.634, 9.597, 21.032], [1.041, 2.721, 20.712], [1.139, 2.387, 17.741], [5.948, 8.892, 17.425], [8.183, 3.827, 19.781], [9.106, 1.56, 19.148], [7.879, 4.288, 23.776], [1.955, 9.099, 15.968], [6.41, 0.913, 22.364], [1.139, 6.17, 20.703], [3.931, 5.883, 20.186], [6.64, 2.726, 24.258], [9.271, 6.02, 23.788], [3.796, 0.915, 22.414], [3.998, 6.002, 24.299], [7.119, 0.273, 20.52], [2.672, 1.11, 24.061], [3.661, 3.14, 19.27], [4.255, 4.984, 17.081], [9.115, 4.288, 15.161], [3.996, 2.138, 16.768], [0.009, 10.26, 13.939], [6.68, 4.363, 15.899], [6.612, 8.874, 13.615], [10.097, 6.379, 16.658], [10.206, 3.593, 16.375], [9.452, 4.172, 18.116], [8.875, 7.81, 16.381], [1.447, 4.208, 15.863], [3.078, 8.73, 20.081], [9.796, 6.642, 12.112], [10.046, 9.534, 16.931], [9.125, 7.993, 14.571], [3.154, 6.778, 15.424], [2.768, 0.946, 14.618], [0.676, 2.632, 10.722], [1.841, 10.409, 18.08]]}, "structure_after_r2SCAN": {"cell_angstrom": [10.5, 10.5, 30.0], "elements": "O O O Si O O O Si Si Si O O O O Si O O O O O O O O O O Si Si O O O Si Si O Si O O Si O O O Si Si Si O Si O O Si O O O O O O O O Si O Si O O Si Si O Si O Si Si O Si O O O Hf O O Hf O O Hf O O O Hf O O Hf Hf Hf O O Hf Hf O O O Hf Hf O O O O O O O Hf O Hf Hf Hf O O O O O O O Hf O O Hf O O Hf O Hf O O O Hf Hf O Hf O O O O O O O O Hf Hf O O O O Ba Ba Ba O Nb O Nb O Ba Ba O O Ba O O O", "tags": "1001110110101101100000101001101011100010000010100111001000101100001101112212211111121222211122112122221221111212122211112211211111112121122221211111111111111111111", "positions_angstrom": [[5.762, 5.973, 14.247], [8.244, 7.063, 5.332], [1.873, 1.411, 7.151], [3.042, 1.3, 12.975], [1.08, 4.921, 12.146], [2.46, 6.423, 10.325], [1.326, 9.439, 7.42], [6.658, 6.575, 10.649], [9.925, 2.66, 9.792], [7.905, 9.722, 8.627], [5.505, 3.562, 13.126], [9.821, 8.393, 6.61], [7.455, 7.739, 11.328], [2.297, 2.698, 12.758], [4.308, 3.884, 6.54], [2.226, 0.15, 12.186], [5.462, 3.182, 10.476], [9.495, 9.501, 8.957], [7.973, 9.884, 5.417], [5.726, 4.216, 5.817], [7.394, 2.097, 5.684], [3.8, 10.243, 7.645], [8.593, 10.217, 12.425], [7.485, 3.846, 7.734], [7.402, 5.974, 9.354], [7.238, 3.66, 6.121], [0.405, 1.994, 6.9], [8.988, 1.596, 10.504], [6.625, 5.368, 11.766], [1.698, 5.361, 7.887], [1.358, 8.906, 17.16], [2.68, 9.256, 8.268], [3.016, 3.919, 10.492], [2.2, 9.236, 11.394], [6.952, 1.601, 11.972], [7.784, 0.582, 7.746], [1.443, 4.853, 6.356], [3.001, 4.612, 5.846], [4.495, 1.332, 12.284], [8.394, 4.509, 5.342], [8.338, 4.94, 8.591], [3.43, 1.327, 7.541], [1.965, 6.646, 8.826], [0.536, 7.417, 8.883], [5.485, 5.192, 12.896], [4.382, 4.26, 8.144], [9.274, 4.176, 9.683], [0.031, 8.687, 8.013], [7.431, 8.528, 7.589], [2.365, 9.603, 9.82], [1.604, 7.55, 18.0], [3.514, 8.308, 11.824], [0.649, 3.451, 6.264], [0.347, 5.81, 5.553], [7.246, 10.162, 10.048], [4.195, 2.248, 6.453], [9.213, 5.822, 5.868], [9.158, 5.789, 7.495], [5.609, 2.439, 11.916], [9.852, 1.128, 6.02], [4.035, 5.768, 12.377], [1.761, 3.659, 11.537], [8.248, 0.815, 6.193], [3.086, 7.684, 8.208], [8.273, 8.459, 6.173], [10.147, 2.132, 8.296], [3.771, 6.834, 11.174], [4.159, 3.374, 9.517], [3.798, 1.894, 9.013], [7.988, 0.569, 11.233], [0.876, 8.549, 11.9], [5.098, 6.866, 10.256], [9.4, 0.758, 22.178], [5.476, 9.595, 22.879], [9.932, 1.567, 15.933], [4.202, 2.452, 24.077], [5.676, 5.915, 22.566], [9.479, 7.428, 18.341], [9.764, 7.503, 21.773], [2.791, 4.237, 20.294], [7.108, 4.536, 18.691], [7.39, 6.986, 16.395], [7.15, 10.294, 18.43], [3.096, 7.478, 23.823], [7.188, 1.951, 17.026], [1.308, 4.128, 22.384], [5.57, 2.382, 22.536], [8.03, 0.715, 23.715], [0.638, 6.124, 22.366], [6.898, 2.071, 19.927], [4.762, -0.245, 18.026], [3.144, 3.349, 17.181], [2.856, 4.131, 23.686], [3.657, 9.433, 24.272], [9.12, 3.416, 21.752], [7.348, 6.581, 21.552], [10.737, 2.326, 22.643], [0.955, 1.072, 19.17], [6.275, 7.864, 23.368], [7.124, 5.703, 24.064], [4.062, 4.035, 22.041], [6.59, 4.101, 22.159], [9.453, 5.426, 19.97], [8.99, 9.236, 23.677], [1.401, 8.073, 22.914], [0.398, 5.89, 18.492], [6.746, 7.452, 18.926], [8.633, 0.585, 17.101], [5.611, 1.591, 18.278], [8.251, 7.337, 23.238], [8.884, 9.244, 20.529], [9.398, 2.385, 24.196], [7.858, 9.481, 16.144], [1.725, 2.461, 24.249], [1.826, 5.887, 24.127], [1.38, 0.469, 22.708], [0.962, 9.948, 20.356], [8.44, 7.31, 20.008], [2.123, 4.684, 18.417], [4.644, 7.413, 17.531], [10.487, 9.565, 22.115], [4.129, 7.505, 22.165], [5.077, 9.295, 15.595], [3.619, -0.058, 16.213], [6.413, -0.228, 24.454], [5.503, 5.813, 18.464], [5.972, 9.358, 20.833], [1.398, 2.476, 20.49], [1.537, 2.145, 17.522], [6.186, 8.734, 17.295], [8.556, 3.578, 19.581], [9.447, 1.339, 18.946], [8.162, 4.029, 23.562], [2.204, 8.906, 15.757], [6.693, 0.654, 22.15], [1.556, 5.945, 20.524], [4.382, 5.614, 20.025], [6.923, 2.468, 24.045], [9.554, 5.761, 23.574], [4.079, 0.656, 22.201], [4.281, 5.743, 24.085], [7.475, 0.06, 20.367], [2.955, 0.852, 23.847], [4.052, 2.833, 19.083], [4.67, 4.733, 16.944], [9.526, 3.99, 14.922], [4.415, 1.864, 16.6], [0.135, 10.147, 13.898], [7.055, 4.223, 15.674], [6.815, 8.715, 13.608], [10.408, 6.112, 16.441], [10.62, 3.387, 16.172], [9.858, 3.946, 17.915], [9.167, 7.555, 16.233], [1.87, 4.012, 15.706], [3.365, 8.466, 19.882], [9.858, 6.599, 11.888], [10.312, 9.29, 16.773], [9.355, 7.793, 14.417], [3.317, 6.514, 15.364], [3.004, 0.86, 14.518], [0.78, 2.728, 10.624], [2.095, 10.168, 17.9]]}, "run_times": ["melt and quench of 2 cells with the learned potential PET-MAD, 64 runs (163 atoms): 2,901 to 10,385 s each on 4 vCPUs (AMD EPYC, Intel Xeon).", "r²SCAN relaxation, 127 runs (163 atoms): 127 to 1,508 s each on 16 vCPUs (AMD EPYC, Intel Xeon).", "HSE06 single point, 4 runs (163 atoms): 476 to 915 s each on 16 vCPUs (AMD EPYC, Intel Xeon)."]}